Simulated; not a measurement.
{"series": "Binding of C₃H₄N₂, to give Cd(II) with n × imidazole, at a net charge of +2", "what_changes": "the number of ligands, n", "about": "These values are gathered from the members' own records, and the series may have further members that aren't given here. A pair of members is compared in the methods that have both. The methods disagree on it if two put it in opposite orders, each by more than any stated margin, and it's otherwise too close to tell if one is within that margin. Signs are counted likewise. A percentage is null where the mean size is within the margin. Agreement between methods doesn't show that they're right.", "quantities": [{"quantity": "log₁₀ K of binding, with 12 outer waters", "methods_and_checks": ["Single points in def2-TZVPD and SMD water, with any CCSD(T) in a local approximation (DLPNO) and near its basis limit, on B3LYP-D4's structures and vibrations of the lowest forms that a learned potential proposed, at 25 °C. Any CCSD(T) has ωB97M-V's outer waters. All methods share their arrangements, which scatter by about 6 kJ/mol a solute, so small differences between members may be chance. Against 553 binding constants that were measured, or follow from measured constants, ωB97M-V's values with 12 outer waters were 2.5 powers of ten off on average (50% of their mean size), with a mean error of +1.8. The other methods' average misses were: PBE0-D3(BJ) 3.3, r²SCAN-D4 2.9, CCSD(T) 2.5 (on 131). Between like-charged cases that differ only in the ion or the ligand, the 2741 changes were off by 67% of their measured mean size, and 92% of the 1754 of a power of ten or more had the right sign. Within one oxidation state, the 2708 changes were off by 67% of their measured mean size, and 92% of the 1736 of a power of ten or more had the right sign. The check of ωB97M-V, whose marks were 2 powers of ten, 50% and 85%, was missed."], "members": [{"member": "n = 1", "note": "[Cd(H₂O)₇]²⁺ + C₃H₄N₂ ⇌ [Cd(C₃H₄N₂)(H₂O)₅]²⁺ + 2 H₂O.", "ωB97M-V": 4.4, "PBE0-D3(BJ)": 7.1, "r²SCAN-D4": 4.8, "CCSD(T)": 5.5}, {"member": "n = 2", "note": "[Cd(C₃H₄N₂)(H₂O)₅]²⁺ + C₃H₄N₂ ⇌ [Cd(C₃H₄N₂)₂(H₂O)₄]²⁺ + H₂O.", "ωB97M-V": 2.2, "PBE0-D3(BJ)": 1.0, "r²SCAN-D4": 0.2}], "agreement": {"margin": 0.5, "all methods": {"on_each_member's_sign": {"agree": 1, "disagree": 0, "too_close_to_tell": 1}, "on_each_pair's_order": {"agree": 1, "disagree": 0}}, "PBE0-D3(BJ) against ωB97M-V": {"on_each_member's_sign": {"agree": 2, "disagree": 0}, "on_each_pair's_order": {"agree": 1, "disagree": 0}, "mean_difference": 0.75, "mean_absolute_difference_as_percent_of_the_mean_size": 59.1, "mean_absolute_difference_in_changes_between_members_as_percent_of_their_mean_size": 177.3}, "r²SCAN-D4 against ωB97M-V": {"on_each_member's_sign": {"agree": 1, "disagree": 0, "too_close_to_tell": 1}, "on_each_pair's_order": {"agree": 1, "disagree": 0}, "mean_difference": -0.8, "mean_absolute_difference_as_percent_of_the_mean_size": 36.4, "mean_absolute_difference_in_changes_between_members_as_percent_of_their_mean_size": 109.1}}}, {"quantity": "log₁₀ K of binding, with no outer waters", "methods_and_checks": ["Single points in def2-TZVPD and SMD water, with any CCSD(T) in a local approximation (DLPNO) and near its basis limit, on B3LYP-D4's structures and vibrations of the lowest forms that a learned potential proposed, at 25 °C. Each species' form was chosen by ωB97M-V, allowing for outer waters, and so needn't be its lowest without them, or in another method. Against 553 binding constants that were measured, or follow from measured constants, ωB97M-V's values with no outer waters were 9.3 powers of ten off on average (185% of their mean size), with a mean error of +9.3. The other methods' average misses were: PBE0-D3(BJ) 10.0, r²SCAN-D4 10.1, LC-ωPBE-D3(BJ) 10.4, CCSD(T) 9.1 (on 188). Between like-charged cases that differ only in the ion or the ligand, the 2741 changes were off by 121% of their measured mean size, and 93% of the 1754 of a power of ten or more had the right sign. Within one oxidation state, the 2708 changes were off by 120% of their measured mean size, and 93% of the 1736 of a power of ten or more had the right sign. The check of ωB97M-V, whose marks were 2 powers of ten, 50% and 85%, was missed."], "members": [{"member": "n = 1", "note": "[Cd(H₂O)₇]²⁺ + C₃H₄N₂ ⇌ [Cd(C₃H₄N₂)(H₂O)₅]²⁺ + 2 H₂O.", "ωB97M-V": 4.7, "PBE0-D3(BJ)": 6.2, "r²SCAN-D4": 4.0, "LC-ωPBE-D3(BJ)": 7.0, "CCSD(T)": 5.8}, {"member": "n = 2", "note": "[Cd(C₃H₄N₂)(H₂O)₅]²⁺ + C₃H₄N₂ ⇌ [Cd(C₃H₄N₂)₂(H₂O)₄]²⁺ + H₂O.", "ωB97M-V": 2.8, "PBE0-D3(BJ)": 3.1, "r²SCAN-D4": 2.4, "LC-ωPBE-D3(BJ)": 3.7}], "agreement": {"margin": 0.5, "all methods": {"on_each_member's_sign": {"agree": 2, "disagree": 0}, "on_each_pair's_order": {"agree": 1, "disagree": 0}}, "PBE0-D3(BJ) against ωB97M-V": {"on_each_member's_sign": {"agree": 2, "disagree": 0}, "on_each_pair's_order": {"agree": 1, "disagree": 0}, "mean_difference": 0.9, "mean_absolute_difference_as_percent_of_the_mean_size": 24.0, "mean_absolute_difference_in_changes_between_members_as_percent_of_their_mean_size": 63.2}, "r²SCAN-D4 against ωB97M-V": {"on_each_member's_sign": {"agree": 2, "disagree": 0}, "on_each_pair's_order": {"agree": 1, "disagree": 0}, "mean_difference": -0.55, "mean_absolute_difference_as_percent_of_the_mean_size": 14.7, "mean_absolute_difference_in_changes_between_members_as_percent_of_their_mean_size": 15.8}, "LC-ωPBE-D3(BJ) against ωB97M-V": {"on_each_member's_sign": {"agree": 2, "disagree": 0}, "on_each_pair's_order": {"agree": 1, "disagree": 0}, "mean_difference": 1.6, "mean_absolute_difference_as_percent_of_the_mean_size": 42.7, "mean_absolute_difference_in_changes_between_members_as_percent_of_their_mean_size": 73.7}}}, {"quantity": "the product's shortest bond from the centre to that ligand, in Å", "methods_and_checks": ["B3LYP-D4 in C-PCM water, with no outer waters. Each species' form was chosen by ωB97M-V, allowing for outer waters, and so needn't be its lowest without them, or in another method."], "members": [{"member": "n = 1", "note": "In [Cd(C₃H₄N₂)(H₂O)₅]²⁺.", "B3LYP-D4": 2.234}, {"member": "n = 2", "note": "In [Cd(C₃H₄N₂)₂(H₂O)₄]²⁺.", "B3LYP-D4": 2.261}]}]}